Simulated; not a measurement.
{"formula": "Li8PtO6", "space_group": "R-3", "property": "elastic stiffness", "method": {"name": "r²SCAN, from the stresses under strains of about 1% with the atoms relaxed, at 0 K", "program": "dft", "known_error": "In our tests of r²SCAN on semiconductors and insulators without moments, the bulk modulus was typically 6% from the measured one (167 crystals), and the shear modulus 4%, mostly too high (57)."}, "notes": ["The constants are the independent ones, in Voigt's notation, with x along a and y in the plane of a and b.", "The first three moduli are a polycrystal's, as Hill's means of Reuss's and Voigt's bounds, and they give the sound speeds and the Debye temperature. The hydrostatic bulk modulus is a single crystal's, in the limit of zero pressure. The minimum conductivity is Cahill's estimate of what vibrations alone would carry in the same solid fully disordered, at high temperature, and isn't the crystal's.", "An elastically stable crystal can still have unstable vibrations.", "The values leave out spin–orbit coupling.", "The remaining notes are on the crystal's structure and ground state.", "In our tests on compounds of Rh, Ir, Pd, Pt or Au with oxygen or a halogen, the gap in r²SCAN was typically 30 to 50% narrower than HSE06's, which may itself be too wide."], "structure": {"cell": {"a": 5.391, "c": 14.95}, "sites": [["Li", "6c", 0, 0, 0.3424], ["Li", "18f", 0.0172, 0.3158, 0.2158], ["Pt", "3a", 0, 0, 0], ["O", "18f", 0.0122, 0.3168, 0.0803]], "relaxed_in": "r²SCAN", "starting_structure": "a calculated one from the Materials Project"}, "values": {"bulk_modulus_GPa": 108, "shear_modulus_GPa": 67.9, "young_modulus_GPa": 168, "poisson_ratio": 0.24, "elastically_stable": true, "elastic_constants_GPa": {"C11": 198, "C12": 69.8, "C13": 67.1, "C33": 172, "C44": 81.5, "C14": 1.9, "C15": -13.1}, "density_g_per_cm3": 4.59, "hydrostatic_bulk_modulus_GPa": 108, "bulk_modulus_bounds_GPa": [108, 108], "shear_modulus_bounds_GPa": [66.3, 69.6], "universal_anisotropy_index": 0.25, "bulk_over_shear_modulus": 1.59, "young_moduli_along_x_y_z_GPa": [157, 157, 138], "linear_compressibilities_along_x_y_z_per_TPa": [2.83, 2.83, 3.61], "longitudinal_sound_speed_km_per_s": 6.58, "transverse_sound_speed_km_per_s": 3.85, "mean_sound_speed_km_per_s": 4.27, "debye_temperature_K": 626, "minimum_lattice_thermal_conductivity_W_per_m_K": 1.9}, "ground_state": {"method": "r²SCAN", "program": "dft", "energy_above_hull_meV_per_atom": 0, "magnetic_order": "none"}, "run_times": {"this_property": ["r²SCAN relaxation in a fixed cell for the elastic constants, 5 runs (15 atoms, 162 k-points): from 5 s (3 steps) to 13 s (4 steps) on 16 vCPUs (AMD EPYC), summing to 51 s."]}}